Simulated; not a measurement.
{"formula": "SrY4In5", "space_group": "P4/mmm", "property": "optical response and colour of a metal", "method": {"name": "r²SCAN", "program": "dft", "known_error": "In our tests on 21 metals, its reflectance near 633 nm missed the measured one by 4 percentage points in the median, but by 19 to 28 in copper, TiN and AuAl₂, and in an earlier test by 38 in VN."}, "notes": ["The spectrum is that of independent particles, without local fields or spin–orbit coupling. The free electrons' damping isn't calculated, but taken as 0.1 eV. The transitions between bands are smeared by 0.1 eV, and their lifetimes, which would smooth peaks and dips, are left out.", "A reflectance is a flat surface's at normal incidence, and the colour is that of its mirror reflection in daylight. They and ε are means over polarisations. The film is free-standing and has that mean ε, and the sunlight is AM1.5G. The sphere is far smaller than the wavelength, and a value for a range is a mean over photon energy.", "The lowest plasmon is taken as the first energy at which ε₁ rises through zero with an ε₂ under 2, or under 5 if that zero is sharp. The strongest peak of energy loss can lie far higher. Over 8 eV ε₁ often grazes zero, so the plasmon can be many eV wide, and another zero could have counted. Its energy hasn't been tested against measurement."], "structure": {"cell": {"a": 3.823, "c": 19.005}, "sites": [["Sr", "1a", 0, 0, 0], ["Y", "2g", 0, 0, 0.2102], ["Y", "2g", 0, 0, 0.4036], ["In", "1d", 0.5, 0.5, 0.5], ["In", "2h", 0.5, 0.5, 0.1169], ["In", "2h", 0.5, 0.5, 0.3079]], "relaxed_in": "r²SCAN", "starting_structure": "a calculated one from the Alexandria database"}, "values": {"unscreened_plasma_energy_of_free_electrons_eV": 3.56, "least_unscreened_plasma_energy_over_polarisations_eV": 2.69, "polarisation_of_plasmon_and_onset": "across c", "lowest_plasmon_eV": 12.07, "interband_onset_eV": null, "reflectance_percent": {"450 nm": 62, "550 nm": 59, "633 nm": 60, "650 nm": 61}, "permittivity_at_633_nm": {"ε1": -4.8, "ε2": 24}, "interband_ε2": {"0.5 eV": 42, "0.75 eV": 28, "1 eV": 34, "1.25 eV": 36, "1.5 eV": 28, "2 eV": 23, "3 eV": 10, "5 eV": 5.0}, "plasmonic_quality_−ε1/ε2_at_633_nm": 0.2, "colour_CIELAB": {"L*": 82, "a*": 0, "b*": -2, "C*": 2}, "sunlight_absorbed_by_an_opaque_piece_percent": 40, "daylight_through_a_10_nm_film_percent": 21, "width_of_hyperbolic_range_eV": 0.0, "absorption_of_a_small_sphere_in_water_um2_per_um3": {"400 to 700 nm": 16, "700 to 1350 nm": 4.5}, "mean_interband_ε2_from_800_to_2500_nm": 33}, "ground_state": {"method": "r²SCAN", "program": "dft", "energy_above_hull_meV_per_atom": 22, "magnetic_order": "none"}, "notes_on_the_results": {"notes": ["The free electrons' plasma energy is 3.56 eV (3.9 across c and 2.7 along c). The plasmon is given for light polarised across c, where the crystal conducts best. That polarisation's ε₁ first rises through zero at 0.70 eV, but with an ε₂ of 26 that is too damped to count as a plasmon. The lowest zero that is sharp, or has little loss, is the plasmon at 12.07 eV.", "Up to 8 eV, the mean ε₂ of the transitions between bands has local peaks of 39 at 1.2 eV and 6.0 at 5.7 eV. For light polarised across c, the ε₂ of the transitions between bands is already over 1 at 0.3 eV, the lowest energy that is looked at, so no onset is given. A clear window, in which it stays under 1 just above the plasmon, is looked for only where the plasmon lies under 5 eV.", "At 633 nm, depending on the polarisation, it reflects 61% across c and 59% along c, a contrast of 2 points.", "The absorption of a small sphere of it in water has no strong, clear peak between 0.5 and 5 eV, but rises to 92 μm² per μm³ by 5 eV. The sphere's plasmon needs ε₁ near −3.5 and a small ε₂.", "From 1.47 eV to 1.71 eV, ε₁ is negative for one polarisation and positive for another, and that is the widest of several such stretches. But to count as hyperbolic it has to be larger in size than ε₂ in both, and no such range is 0.05 eV wide. Within that stretch it comes nearest at 1.64 eV, where ε is −1.4 + 28i across c and 1.5 + 27i along c."]}, "run_times": {"this_property": ["r²SCAN single point with independent-particle optics (10 atoms, 256 k-points, 128-point k-mesh for the optics, 164 bands, k·p interpolation between the k-points): 2.3 min on 4 vCPUs (AMD EPYC)."]}}